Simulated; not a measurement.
{"formula": "C3H3BrN2", "space_group": "P2_1/c", "property": "effective masses", "method": {"name": "r²SCAN+rVV10 without spin–orbit coupling or phonons, as the bare bands' conductivity masses, averaged over each edge's carriers at 300 K", "program": "The DFT code and BoltzTraP2 26.3.1"}, "notes": ["A carrier's mass is the harmonic mean over directions.", "The distance to the next band is the least at one k-point, among the states within 0.1 eV of the edge.", "Values are capped at 50 mₑ. A heavier mass is only rough, and the interpolation's noise can make it far too light.", "Coordinates of k are in the reciprocal axes of the conventional cell.", "The remaining notes are on the crystal's structure and ground state.", "In a crystal of molecules, the gap in r²SCAN+rVV10 was typically 35 to 45% narrower than by G₀W₀ in our tests."], "values": {"electron_mass_mₑ": 3.4, "electron_masses_by_direction_mₑ": {"along b": 1.8, "at 10° from the normal to the ab plane": 3.7, "at 10° from a": 17}, "electron_density_of_states_mass_mₑ": 4.0, "effective_density_of_conduction_states_at_300_K_per_cm3": 2e+20, "conduction_bottom_at": "zone-boundary point k = (0.5, 0, 0)", "distance_to_the_next_conduction_band_eV": 0.03, "hole_mass_mₑ": 11, "hole_masses_by_direction_mₑ": {"along a": 4.1, "along b": "over 50", "normal to the ab plane": "over 50"}, "hole_density_of_states_mass_mₑ": 12, "effective_density_of_valence_states_at_300_K_per_cm3": 1.1e+21, "valence_top_at": "Γ", "distance_to_the_next_valence_band_eV": 0.0}, "structure": {"cell": {"a": 3.807, "b": 12.314, "c": 9.811, "beta": 107.21}, "sites": [["C", "4e", -0.0014, 0.2228, 0.0704], ["C", "4e", 0.2253, 0.1259, 0.5141], ["C", "4e", 0.2389, 0.1265, 0.6551], ["H", "4e", 0.0442, 0.2502, 0.3586], ["H", "4e", 0.1273, 0.6436, 0.4415], ["H", "4e", 0.3112, 0.0681, 0.4482], ["N", "4e", 0.0696, 0.2232, 0.4622], ["N", "4e", 0.098, 0.22, 0.6905], ["Br", "4e", 0.4422, 0.0188, 0.791]], "relaxed_in": "r²SCAN+rVV10", "starting_structure": "a measured one from the Crystallography Open Database"}, "ground_state": {"method": "r²SCAN+rVV10", "program": "dft", "energy_above_hull_meV_per_atom": 301, "magnetic_order": "none"}, "notes_on_the_results": {"notes": ["Holes, whose edge lies at Γ: 4.06 mₑ along a, 84 along b and 91 normal to the ab plane, with a harmonic mean of 11.1. Their density-of-states mass, with all bands and valleys, is 12.2 mₑ. At the edge's own wavevector, the next band lies 0.03 eV lower. Among the states within 0.1 eV of the edge, that vertical distance falls to zero.", "The remaining notes are on the crystal's structure and ground state.", "Its volume ends 6% smaller than in the measured structure from which it began. The calculation leaves out thermal and zero-point expansion."], "on_the_method": {"known_error": "We have no test on crystals of molecules or on bands as narrow as its electrons' and holes', whose masses depend strongly on the functional, and whose real carriers often hop as small polarons."}}, "run_times": {"this_property": ["r²SCAN+rVV10 single point with band energies, 6 runs (36 atoms, 20 k-points): from 4 s (bands at 1 k-point) to 25 s (bands at 320 k-points) on 16 vCPUs, summing to 89 s.", "BoltzTraP2, band interpolation and Boltzmann transport (36 atoms, 8 bands, 541 irreducible k-points): 5 s on 4 vCPUs (AMD EPYC).", "Together these used 24 vCPU-minutes."]}}